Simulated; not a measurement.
{"formula": "BaZnF4", "space_group": "Cmc2_1", "property": "the elastic constants, and the bulk, shear and Young's moduli, in a hybrid", "method": {"name": "small strains in a hybrid, starting from the crystal as relaxed in r²SCAN0", "program": "dft", "run_in": "r²SCAN0", "as_run": ["The DFT code strained the relaxed crystal in r²SCAN0. Its stresses are corrected for a coarse k-mesh by runs of r²SCAN."], "by_quantity": ["bulk modulus: r²SCAN0, Hill's mean"], "in_general": "The crystal is strained slightly along each independent direction, in the hybrid that relaxed it and its own magnetic order. Each cell's atoms are relaxed on a coarse k-mesh, and r²SCAN's change of stress on a fine one corrects for that, except in a magnetic or correlated insulator, or where a strain nearly closes r²SCAN's gap. The moduli are Hill's means at 0 K. The DFT code relaxes the crystal and each strained cell's atoms, and gives the stresses. Our own scripts combine them and fit the constants."}, "notes": ["The DFT code strained the relaxed crystal in r²SCAN0. Its stresses are corrected for a coarse k-mesh by runs of r²SCAN."], "values": {"bulk_modulus_in_GPa": 64, "shear_modulus_in_GPa": 29, "Young's_modulus_in_GPa": 76}, "structure": {"cell": {"a": 4.184, "b": 14.467, "c": 5.81}, "sites": [["Ba", "4a", 0, 0.1472, 0], ["Zn", "4a", 0, 0.4128, 0.0387], ["F", "4a", 0, 0.0778, 0.5504], ["F", "4a", 0, 0.3017, 0.2389], ["F", "4a", 0, 0.3321, 0.7689], ["F", "4a", 0, 0.4716, 0.3621]], "relaxed_in": "r²SCAN0", "starting_structure": "a measured one from the Crystallography Open Database"}, "notes_on_the_results": {"notes": ["Elastic constants in GPa (atoms relaxed under strains of about 1%, x along a and y in the plane of a and b): C₁₁ = 145, C₁₂ = 45.1, C₁₃ = 70.5, C₂₂ = 79.8, C₂₃ = 36.0, C₃₃ = 89.7, C₄₄ = 22.0, C₅₅ = 47.4, C₆₆ = 30.9.", "A polycrystal, by Hill's mean: bulk modulus 64.3 GPa, shear modulus 29.2 GPa, Young's modulus 76.2 GPa, Poisson's ratio 0.30.", "Held at the hybrid's lattice and not its own, and with its atoms relaxed, r²SCAN gives a bulk modulus of 64.0 GPa and a shear modulus of 28.1 GPa."]}, "run_times": {"this_calculation": ["r²SCAN relaxation in a fixed cell for the elastic constants, 7 runs (12 atoms, 135 k-points): from 18 s (6 steps) to 65 s (7 steps) on 16 vCPUs, summing to 5.3 min.", "r²SCAN0 relaxation in a fixed cell for the elastic constants, 6 runs (12 atoms, 36 k-points): from 2.4 min to 5.1 min (both of those: 5 steps) on 16 vCPUs, summing to 20 min.", "r²SCAN single point for the elastic constants, 12 runs (12 atoms): from 7 s (36 k-points) to 21 s (135 k-points) on 4 vCPUs (Intel Xeon), summing to 2.6 min.", "Together these used 7.0 vCPU-hours."]}}